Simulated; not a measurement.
{"formula": "Sr3AuZn", "space_group": "Pmmn", "property": "Bader charges", "method": {"name": "r²SCAN, with Bader's analysis of the density", "program": "our DFT code", "known_error": "In our tests on over 100 crystals, our DFT code's and VASP's mean charges of an element differed by 0.01 e in the median, and by about 0.3 e at most, in perchlorates, where our DFT code's match a calculation with all the electrons."}, "notes": ["Sites are numbered by element in the order of the structure's list, and are given only where an element's atoms differ by 0.05 e or more.", "A Bader charge is not an oxidation state: in a salt it's usually smaller, and in an alloy it also counts how the atoms share the space.", "Our own script averages the atoms' charges, and gives any maximum of the density on a bond between two like atoms of a non-metal or metalloid to those atoms.", "Electrons between the atoms, as in an electride, count as an atom's unless the density has a maximum there.", "The values leave out spin–orbit coupling."], "values": {"mean_charges_e": {"Sr": 1.14, "Au": -1.98, "Zn": -1.44}, "charges_of_unlike_sites_e": {"Sr1": 1.01, "Sr2": 1.2}, "mean_basin_volumes_Å3": {"Sr": 28.1, "Au": 50.4, "Zn": 46.6}}, "structure": {"origin_choice": 2, "cell": {"a": 4.385, "b": 11.245, "c": 7.35}, "sites": [["Sr", "2a", 0.25, 0.25, 0.2168], ["Sr", "4e", 0.25, 0.0628, 0.7413], ["Au", "2b", 0.25, 0.75, 0.1019], ["Zn", "2b", 0.25, 0.75, 0.4567]], "relaxed_in": "r²SCAN", "starting_structure": "a calculated one from the Alexandria database"}, "ground_state": {"method": "r²SCAN", "program": "our DFT code", "energy_above_hull_meV_per_atom": 57, "magnetic_order": "none"}, "run_times": {"this_property": ["Our DFT code, r²SCAN single point with Bader charges (10 atoms, 240 k-points): 34 s on 4 vCPUs (AMD EPYC)."]}}